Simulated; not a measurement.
{"formula": "CuCo2S4", "space_group": "Fd-3m", "property": "electric field gradients and quadrupole couplings", "method": {"name": "r²SCAN", "program": "dft", "known_error": "In our tests on 74 crystals, 83 quadrupole couplings of various elements lay typically 10% from the measured ones, and within 25% four times in five, though small ones can be far off."}, "notes": ["The gradients are for atoms at rest. Vzz is the tensor's principal value of largest size. A coupling is the size of eQVzz/h, for the isotope's tabulated quadrupole moment Q (Stone, IAEA, INDC(NDS)-0833, 2021)."], "caution": "Some of these results are doubtful; see the notes after them.", "structure": {"origin_choice": 2, "cell": {"a": 9.427}, "sites": [["Cu", "8a", 0.125, 0.125, 0.125], ["Co", "16d", 0.5, 0.5, 0.5], ["S", "32e", 0.2621, 0.2621, 0.2621]], "relaxed_in": "r²SCAN", "starting_structure": "a measured one from the Crystallography Open Database"}, "values": {"sites": {"Cu": {"Vzz_1e21_V_per_m2": 0.0}, "Co": {"Vzz_1e21_V_per_m2": -2.52, "asymmetry": 0.0, "Vzz_axis": "along ⟨111⟩", "isotope": "59Co", "quadrupole_coupling_size_MHz": 25.6, "highest_NQR_line_MHz": 5.48}, "S": {"Vzz_1e21_V_per_m2": 0.43, "asymmetry": 0.0, "isotope": "33S", "quadrupole_coupling_size_MHz": 0.715, "highest_NQR_line_MHz": 0.358}}}, "ground_state": {"method": "r²SCAN", "program": "dft", "energy_above_hull_meV_per_atom": 0, "magnetic_order": "none"}, "notes_on_the_results": {"notes": ["By Löwdin's projections, Co's d orbitals hold 7.76 electrons, and dxy + dx²−y² − (dxz + dyz)/2 − dz² is −0.05, with z along the axis of Vzz. These counts move charge from anions to cations, so they compare only between sites with like neighbours, and to about 0.03 electron. A positive imbalance makes Vzz more positive, but uneven p orbitals, which aren't counted, often outweigh it.", "At S, a coarser mesh of k-points may change the gradient by up to a quarter, or by 0.04 × 10²¹ V/m² where it is small."]}, "run_times": {"this_property": ["r²SCAN single point with electric field gradients, 2 runs (14 atoms): 10 s (432 k-points) and 18 s (1,024 k-points) on 4 vCPUs (AMD EPYC).", "r²SCAN single point (14 atoms, 432 k-points): 13 s on 4 vCPUs (AMD EPYC).", "Together these used 2.7 vCPU-minutes."]}}